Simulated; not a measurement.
{"formula": "LaAgO3", "space_group": "R-3c", "property": "orbital make-up of the electronic states", "method": {"name": "r²SCAN, with Löwdin's projections of the states", "program": "our DFT code", "known_error": "In our tests on 61 crystals, our DFT code and VASP agreed within 0.05 eV on a centre and 1 point on a share nine times in ten, but another choice of orbitals often changes a share by 10 to 60% of itself, and typically moves a centre by 0.1 eV, or by 0.3 for an early metal's d and 0.7 for a metal's p."}, "notes": ["Our DFT code projects the states on free atoms' orbitals, made orthogonal by Löwdin's method, and our own script averages over energy, so counts and shares are approximate.", "A shell's centre is the mean energy of the middle 80% of its filled states, over all its element's atoms, and its marks are the means around their 10% and 90% points. Its count includes its share of the bonds, so a formally empty shell has one too.", "What a shell has below the lowest energy that is counted, as in the 2s bands of N, O and F, is left out, so its count can be short.", "Energies are from the Fermi level, and states are counted down to −12 eV. A shell may have gaps between its marks, so its centre is a mean and needn't be a level. Weight in a distant band can pull a mark far out, and the centre too.", "Densities of states are of both spins, and are converged to about 5%, except beside narrow peaks and in dips. Those at the Fermi level are averaged over about 0.1 eV, so beside a steep edge they take in its tail.", "The rest of the states lies in shells that aren't named, such as most elements' outer s, or in no orbital, as between the atoms. Most metals' empty p shells aren't projected on, so their neighbours' counts and shares take in part of that weight.", "The d shell of La is wide enough to take in part of the neighbours' states, so its weight in the filled states and at the Fermi level can be too high.", "The f shell of La is empty in the free atom, so its count is mixed in from other states, and its weight in the filled states and at the Fermi level depends much on the projection.", "The remaining notes are on the crystal's structure and ground state.", "Without a U, r²SCAN can turn an insulating oxide or halide with moments into a metal.", "r²SCAN can give a metal moments that are too large, or that the real one lacks, and can choose the wrong order."], "caution": "The crystal's structure or ground state is in some doubt; see the notes after the results.", "values": {"filled_shells": {"Ag 4d": {"electrons_per_atom": 9.1, "centre_eV": -4.73, "lower_mark_eV": -6.5, "upper_mark_eV": -1.6}, "La 5d": {"electrons_per_atom": 1.1, "centre_eV": -3.48, "lower_mark_eV": -5.8, "upper_mark_eV": -1.6}, "La 4f": {"electrons_per_atom": 0.2, "centre_eV": -2.73, "lower_mark_eV": -5.1, "upper_mark_eV": -1.5}, "O 2p": {"electrons_per_atom": 4.8, "centre_eV": -3.15, "lower_mark_eV": -6.0, "upper_mark_eV": -1.4}}, "states_at_the_fermi_level_per_eV_per_atom": 0.16, "mean_states_per_eV_per_atom_in_ranges_from_the_fermi_level": {"−1.5 to 0 eV": 0.27, "−0.3 to 0 eV": 0.18, "0 to 0.3 eV": 0.24, "0 to 1.5 eV": 0.25}, "shares_at_the_fermi_level_percent": {"O 2p": 57, "Ag 4d": 35, "La 5d": 2, "La 4f": 1, "the rest": 6}, "states_at_the_fermi_level_per_eV_per_atom_of_its_element": {"Ag 4d": 0.28, "La 5d": 0.018, "La 4f": 0.008, "O 2p": 0.15}}, "structure": {"cell": {"a": 5.878, "c": 13.51}, "sites": [["Ag", "6b", 0, 0, 0], ["La", "6a", 0, 0, 0.25], ["O", "18e", 0.4049, 0, 0.25]], "relaxed_in": "r²SCAN", "starting_structure": "a calculated one from the Materials Project"}, "ground_state": {"method": "r²SCAN", "program": "our DFT code", "energy_above_hull_meV_per_atom": 121, "magnetic_order": "antiferromagnetic", "kind_of_order_is_decided_in_this_method": false}, "notes_on_the_results": {"notes": ["Within 1.5 eV of the Fermi level the density of states, per eV and atom and averaged over about 0.1 eV, is highest (0.48) at the lower end of that range. Within 1.5 eV of the Fermi level it is lowest (0.12) at −0.05 eV.", "The remaining notes are on the crystal's structure and ground state.", "The crystal's relaxation began in space group R3c with 10 atoms in the primitive cell, and ended within 0.03 Å of the higher symmetry of space group R-3c.", "The crystal lies 121 meV per atom above another structure of this formula, one built by analogy with a form of LaAuO₃, in space group Pbcm.", "The magnetic order is undecided, since the lowest states are too close to rank with confidence."]}, "run_times": {"this_property": ["Our DFT code, r²SCAN single point with density of states (10 atoms, 8×8×8 k-mesh, 14×14×14 k-mesh for the density of states, spin-polarised): 1.9 min on 16 vCPUs (AMD EPYC)."]}}